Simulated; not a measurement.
{"film": "amorphous Ga–Zn oxide (Ga:Zn = 1:2)", "defect": "an oxygen vacancy", "method": "Plane-wave PAW DFT in VASP 6.6.1, with the potentials In_d, Ga_d_GW, Zn, O and H, at 450 eV, in a periodic amorphous cell of about 72 metal atoms, made self-consistent at the one k-point (¼, ¼, ¼). Each run begins with a rough one in PBEsol, which in a charged cell gives a BRMIX warning, as it starts from neutral atoms. Every run is a single point at a structure that r²SCAN relaxed in our DFT code, in a cell that a learned potential had quenched. A defect's structure is a minimum from a search about one site. It needn't be the lowest there, nor its charge the stable one. The cell has one defect for about 100 O, and a uniform background cancels any charge. Its O are matched to the perfect film's by the least movement, which also names any vacant site, and a distance from the defect is from the nearest of that site and its H. r²SCAN and LAK are meta-GGAs, and HSE06 is a screened hybrid. A shift is a core electron's binding energy, as XPS sees it, less its element's mean in the perfect cell. An initial-state shift has no hole, and is that of the depth of r²SCAN's 1s level, for the metals too. A shift with the hole comes from the cost in total energy of taking an electron from one atom's O 1s, In 3d, Ga 2p or Zn 2p shell and out of the cell, while the valence electrons relax, without spin, and the atoms and the other core electrons are held. That cost less the 1s level's depth is set against its mean over eight O, or two atoms of that metal, drawn at random from the perfect cell, and the difference is added to the initial-state shift. A defect's cell is aligned with the perfect one on the levels of the half of the atoms that lie furthest from the defect. The atoms described are any hydroxyl's O, the nearest metal to any H on metal and, where electrons are trapped, the nearby metal or pair of metals whose spheres gain most s electrons in r²SCAN. Beside an H, those must also match the metals that hold the electrons in our DFT code. If that leaves no O or no metal, the most changed one is added, which is that within 4 Å whose 1s level the defect moves most, up or down. In, Ga and Zn count as bonded to O within 2.65, 2.35 and 2.5 Å, and to H within 2.45, 2.2 and 2.25, and H to O within 1.3.", "film's_making": "The film is modelled by 7 cubic, periodic and stoichiometric cells of 156 atoms, with no surface and no hydrogen of their own. A learned potential cooled each from a melt, at 30 K/ps from 1,900 to 700 K, at no pressure. Most compositions were cooled more slowly, but those like this one then tend to crystallise. 1 more of this film's cells was dropped for beginning to crystallise. r²SCAN relaxed the cells to zero pressure, though a cube keeps a shear stress of about 1 GPa, and aged them: it put a vacancy (neutral, and +2) or a proton at each O, or a hydride beside each metal atom, relaxed, undid that and relaxed again, and kept any form that was over 0.04 eV lower with no O–O or metal–metal bond. A wider search can still find lower ones. A sputtered or ALD film isn't made so, and its structure may differ.", "known_errors": "An initial-state shift can have the wrong sign beside a defect: in our first 450 or so defects, r²SCAN's hole added 0.4 to 1.0 eV at a hydroxyl, and took 0.3 to 1.0 eV from a metal with trapped electrons, 0.2 ± 0.1 from a hydride's metal and 0.1 ± 0.2 from an O beside a vacancy. Beside a charged defect that was alone, with no free carriers, the shifts would be roughly 0.2 eV higher for each positive charge and lower for each negative one, which can be 100% of them, and that isn't added. The few drawn atoms leave the zero of the shifts with a hole unsure by about 0.04 eV, or 8% of a shift of 0.5 eV. In five defects' cells, a cutoff of 600 eV or four k-points moved r²SCAN's shifts by at most 0.01 eV, or 2% of their mean size. Between gases, such shifts were within about 5% of those of PySCF with all electrons, though each metal had only two or three gases. No larger cell was tried, and no second code has repeated a film.", "lab_check": "Against hydroxyls' measured O 1s shifts in eight crystalline hydroxides and oxyhydroxides, r²SCAN's were 14% (0.16 eV) off on average, mostly too small, which passes our bar of 25%. LAK's and HSE06's were 12% off. In amorphous InGaZnO₄, ZnGa₂O₄ and ZnAl₂O₄, seven separations of O 1s from a metal's line, less the same in that metal's own oxide, were 92% (0.23 eV) off in r²SCAN, which misses that bar, though the sources themselves scatter by 0.1 to 0.3 eV. The shifts of metal–metal bonds in GaSe and InSe had the right sign and were 33% too small, but are too few for a test. No shift at a vacancy or a hydride was checked.", "series": "XPS shifts: oxygen vacancies in amorphous Ga–Zn oxide (Ga:Zn = 1:2)", "cell": {"name": "cell 2, site 95", "atoms_with_no_defect": "Ga24 Zn48 O84", "side_Å": 12.45, "film's_density_g/cm³": 5.14}, "charge": "0", "metals_about_the_vacant_site_in_the_perfect_film": "GaZn2", "atoms_within_4_Å_of_the_defect_or_described_below,_by_their_numbers_in_this_cell,_xyz_in_Å": "the vacant site: 0.00 0.00 0.00; Zn 69: -0.47 -1.23 -0.59; Ga 3: 0.90 -0.13 1.18; Zn 43: 0.90 1.87 -0.81; O 153: 1.81 1.76 0.91; O 95: 0.21 -1.17 -2.56; O 83: 2.35 -1.29 1.22; O 73: 0.69 0.27 3.00; O 148: -0.65 -2.06 2.22; O 72: -2.18 -2.18 -0.64; O 128: 0.45 1.77 -2.68; Ga 21: 1.40 0.23 -2.92; O 89: -1.25 2.16 2.11; O 124: 2.75 0.80 -1.70; O 131: -0.18 3.39 -0.28; Ga 11: -1.76 2.94 0.55; O 92: -2.98 1.85 -0.29; O 147: 2.73 -2.13 -1.45; Zn 40: 2.32 -2.94 0.22; O 112: 0.47 -3.75 0.12; O 97: -2.80 0.13 -2.64; Ga 10: 0.14 1.97 3.31; Zn 56: -2.45 -1.55 2.61", "atoms": [{"line": "O 1s of atom 112", "is": "the most changed O within 4 Å", "neighbours_(and_how_many_O_each_metal_has)": "Ga at 1.86 Å (4 O), Ga at 1.88 Å (4 O), Zn at 2.02 Å (4 O)", "from_the_defect_Å": 3.78, "in_the_perfect_film": "Ga at 1.89 Å (4 O), Ga at 1.92 Å (4 O), Zn at 2.07 Å (4 O), Zn at 2.25 Å (4 O)", "moved_from_there_Å": 0.19, "initial-state_shift_in_r²SCAN_eV": 0.44, "of_which_the_change_from_the_perfect_film_eV": -0.44, "shift_with_the_hole_eV": {"r²SCAN": 0.51, "LAK": 0.52, "HSE06": 0.53}}, {"line": "Zn 2p of atom 69", "is": "a metal with a share of the trapped electrons", "neighbours": "O at 1.95 and 2.09 Å; nearest metal Ga at 2.49 Å", "from_the_defect_Å": 1.45, "in_the_perfect_film": "O at 1.90, 1.92, 2.06 and 2.25 Å; nearest metal Ga at 3.15 Å", "moved_from_there_Å": 0.48, "s_electrons_gained_in_r²SCAN": 0.1, "initial-state_shift_in_r²SCAN_eV": 0.95, "of_which_the_change_from_the_perfect_film_eV": 0.9, "shift_with_the_hole_eV": {"r²SCAN": 0.37, "LAK": 0.37, "HSE06": 0.36}}, {"line": "Ga 2p of atom 3", "is": "a metal with a share of the trapped electrons", "neighbours": "O at 1.86, 1.88 and 2.12 Å; nearest metal Zn at 2.49 Å", "from_the_defect_Å": 1.48, "in_the_perfect_film": "O at 1.81, 1.82, 1.84 and 1.99 Å; nearest metal Zn at 2.79 Å", "moved_from_there_Å": 0.35, "s_electrons_gained_in_r²SCAN": 0.1, "initial-state_shift_in_r²SCAN_eV": 0.04, "of_which_the_change_from_the_perfect_film_eV": 0.29, "shift_with_the_hole_eV": {"r²SCAN": -0.45, "LAK": -0.42, "HSE06": -0.47}}], "other_atoms_within_4_Å": {"columns": "the atom (and its neighbours), its distance from the defect in Å, its initial-state shift in r²SCAN, and the change in that from the perfect film, in eV", "rows": ["Zn 43 (4 O, was 5 O) 2.23 0.61 0.82", "O 153 (GaZn3) 2.68 0.22 0.21", "O 95 (GaZn3) 2.82 0.35 0.11", "O 83 (GaZn2) 2.94 -0.56 -0.12", "O 73 (Ga2Zn) 3.09 -0.24 -0.19", "O 148 (GaZn2) 3.09 -0.12 -0.08", "O 72 (GaZn2) 3.15 0.00 0.09", "O 128 (GaZn2) 3.24 -0.13 0.26", "Ga 21 (4 O) 3.25 0.10 0.07", "O 89 (Ga2Zn) 3.27 -0.23 -0.02", "O 124 (Ga2Zn2) 3.33 0.38 0.10", "O 131 (GaZn3) 3.41 0.01 -0.16", "Ga 11 (4 O) 3.46 -0.02 -0.07", "O 92 (Ga2Zn) 3.52 0.24 0.02", "O 147 (GaZn2) 3.75 -0.53 -0.08", "Zn 40 (4 O) 3.75 -0.36 -0.14", "O 97 (Ga2Zn) 3.85 0.38 0.00", "Ga 10 (4 O) 3.85 0.18 -0.01", "Zn 56 (4 O) 3.90 0.04 0.00"]}, "initial-state_shifts_in_r²SCAN_of_the_cell's_83_O": {"mean_change_from_the_perfect_film_of_the_14_within_4_Å_eV": -0.02, "greatest_eV": {"here": 0.89, "at_the_same_sites_in_the_perfect_film": 0.9}, "number_over_+0.8_eV": {"here": 1, "at_the_same_sites_in_the_perfect_film": 3}}, "mean_seconds_for_one_hole_on_16_vCPUs,_with_the_last_two_starting_from_r²SCAN's_orbitals": {"the start in PBEsol": 211, "r²SCAN": 271, "LAK": 274, "HSE06": 2308}, "run_times": ["r²SCAN ground state, with core levels and field gradients, in VASP, 2 runs (155 to 156 atoms): 463 to 499 s each on 16 vCPUs (AMD EPYC, Intel Xeon).", "single points with a core hole in r²SCAN, then LAK, then HSE06, in VASP, 3 runs (155 atoms): 2,848 to 3,317 s each on 16 vCPUs (AMD EPYC).", "LAK ground state, with core levels and field gradients, in VASP (155 atoms): 660 s on 16 vCPUs (AMD EPYC).", "HSE06 ground state, with core levels and field gradients, in VASP (155 atoms): 2,683 s on 16 vCPUs (Intel Xeon)."]}